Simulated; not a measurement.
{"formula": "Sr3CaU2N6", "space_group": "C2/m", "property": "effective masses", "method": {"name": "r²SCAN without spin–orbit coupling or phonons, as the bare bands' conductivity masses, averaged over each edge's carriers at 300 K", "program": "The DFT code and BoltzTraP2 26.3.1", "known_error": "We have no test on magnets or on bands as narrow as its holes', whose masses depend strongly on the functional, and whose real carriers often hop as small polarons."}, "notes": ["A carrier's mass is the harmonic mean over directions.", "The distance to the next band is the least at one k-point, among the states within 0.1 eV of the edge.", "The masses are averaged over magnetic domains.", "The moments are held in their order, which a real crystal may have lost at 300 K. Another order, even of nearly the same energy, can halve or double a heavy mass.", "Values are capped at 50 mₑ. A heavier mass is only rough, and the interpolation's noise can make it far too light.", "In reality an actinide's 5f bands are much changed by spin–orbit coupling and by correlation, which are left out, so the figures for any edge that is made of them are only a rough guide.", "The remaining notes are on the crystal's structure and ground state.", "A partly filled 5f shell has several states in r²SCAN, and a calculation can end in one that is up to 0.1 eV per atom above the lowest, with another gap and another ranking of the magnetic orders. In our tests against measurement, r²SCAN bound U₂N₃ too strongly, by 0.12 to 0.15 eV per atom, though it had UN's formation energy right.", "The ground state's moments on uranium are the spins alone, without the orbital moments that spin–orbit coupling brings. The real moments on uranium, and their order, may be quite different, or they may vanish.", "r²SCAN puts the filled 5f levels of uranium too high and the empty ones too low, so the real gap may be much wider than r²SCAN's.", "The ground state's two gaps alone don't show whether spin–orbit coupling has inverted the bands.", "With spin–orbit coupling a gap in r²SCAN is usually too narrow, unless the bands are inverted, so it needn't be nearer the real one than the gap without.", "r²SCAN can choose the wrong magnetic order, or give one to a crystal that really has none."], "caution": "Some of these results are doubtful; see the notes after them.", "structure": {"cell": {"a": 15.497, "b": 3.621, "c": 7.267, "beta": 105}, "sites": [["Sr", "2a", 0, 0, 0], ["Sr", "4i", 0.3378, 0, 0.6646], ["Ca", "2c", 0, 0, 0.5], ["U", "4i", 0.3346, 0, 0.1742], ["N", "4i", 0.1672, 0, 0.6217], ["N", "4i", 0.1829, 0, 0.0587], ["N", "4i", 0.4757, 0, 0.2424]], "relaxed_in": "r²SCAN", "starting_structure": "a calculated one from the Alexandria database"}, "values": {"electron_mass_mₑ": 0.7, "electron_masses_by_direction_mₑ": {"along c": 0.53, "along b": 0.63, "normal to the bc plane": 1.2}, "electron_density_of_states_mass_mₑ": 0.72, "effective_density_of_conduction_states_at_300_K_per_cm3": 1.5e+19, "distance_to_the_next_conduction_band_of_its_spin_eV": 0.3, "hole_mass_mₑ": "over 50", "hole_masses_by_direction_mₑ": {"along b": 29, "at 23° from [101]": "over 50", "at 17° from [10−1]": "over 50"}, "hole_density_of_states_mass_mₑ": 17, "effective_density_of_valence_states_at_300_K_per_cm3": 1.8e+21, "distance_to_the_next_valence_band_of_its_spin_eV": 0.09}, "ground_state": {"method": "r²SCAN", "program": "dft", "energy_above_hull_meV_per_atom": 25, "magnetic_order": "antiferromagnetic"}, "notes_on_the_results": {"notes": ["Holes: 29.1 mₑ along b, 78 at 23° from [101] and 92 at 17° from [10−1], with a harmonic mean of 52. Their density-of-states mass, with all bands and valleys, is 17.1 mₑ. At the edge's own wavevector, the next band of its spin lies 0.11 eV lower. Among the states within 0.1 eV of the edge, that vertical distance falls to about 0.09 eV.", "The gap of these bands, 0.47 eV, is well under HSE06's, 1.92, so their edges may be other states than the real ones, or have other shapes.", "The magnetic cell is twice as large as the crystal's primitive cell. That folds the bands, so the next band can be the same one, brought from another wavevector."]}, "run_times": {"this_property": ["r²SCAN single point with band energies, 5 runs (24 atoms, 96 k-points, spin-polarised): from 77 s (bands at 76 k-points) to 2.3 min (bands at 320 k-points) on 16 vCPUs (Intel Xeon), summing to 9.0 min.", "BoltzTraP2, band interpolation and Boltzmann transport (24 atoms, 8 bands, 487 irreducible k-points): 6 s on 4 vCPUs (AMD EPYC).", "Together these used 2.4 vCPU-hours."]}}